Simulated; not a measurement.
{"formula": "C20H12F4N2", "space_group": "P2_1/c", "property": "orbital make-up of the electronic states", "method": {"name": "r²SCAN+rVV10, with Löwdin's projections of the states", "program": "our DFT code", "known_error": "In our tests on 61 crystals, our DFT code and VASP agreed within 0.05 eV on a centre and 1 point on a share nine times in ten, but another choice of orbitals often changes a share by 10 to 60% of itself, and typically moves a centre by 0.1 eV, or by 0.3 for an early metal's d and 0.7 for a metal's p."}, "notes": ["Our DFT code projects the states on free atoms' orbitals, made orthogonal by Löwdin's method, and our own script averages over energy, so counts and shares are approximate.", "A shell's centre is the mean energy of the middle 80% of its filled states, over all its element's atoms, and its marks are the means around their 10% and 90% points. Its count includes its share of the bonds, so a formally empty shell has one too.", "What a shell has below the lowest energy that is counted, as in the 2s bands of N, O and F, is left out, so its count can be short.", "Energies are from the valence-band top, and states are counted down to −12 eV. A shell may have gaps between its marks, so its centre is a mean and needn't be a level. Weight in a distant band can pull a mark far out, and the centre too.", "The shares of the highest filled and the lowest empty state are means over any states that are degenerate with them. Those within 0.3 eV can differ, since a flatter band nearby can outweigh that state.", "The rest of the states lies in shells that aren't named, such as most elements' outer s, or in no orbital, as between the atoms.", "The remaining notes are on the crystal's structure and ground state.", "In a crystal of molecules, the gap in r²SCAN+rVV10 was typically 35 to 45% narrower than by G₀W₀ in our tests."], "values": {"filled_shells": {"C 2p": {"electrons_per_atom": 2.7, "centre_eV": -5.12, "lower_mark_eV": -9.7, "upper_mark_eV": -1.0}, "H 1s": {"electrons_per_atom": 0.7, "centre_eV": -5.99, "lower_mark_eV": -9.9, "upper_mark_eV": -3.0}, "N 2p": {"electrons_per_atom": 3.5, "centre_eV": -3.7, "lower_mark_eV": -8.9, "upper_mark_eV": -0.7}, "F 2p": {"electrons_per_atom": 5.2, "centre_eV": -6.42, "lower_mark_eV": -9.6, "upper_mark_eV": -3.5}}, "shares_within_0.3_eV_of_the_valence_band_top_percent": {"C 2p": 74, "N 2p": 20, "F 2p": 3, "H 1s": 1, "the rest": 2}, "shares_within_0.3_eV_of_the_conduction_band_bottom_percent": {"C 2p": 71, "N 2p": 24, "the rest": 3}, "shares_of_the_highest_filled_state_percent": {"C 2p": 75, "N 2p": 18, "F 2p": 4, "H 1s": 1, "the rest": 2}, "shares_of_the_lowest_empty_state_percent": {"C 2p": 71, "N 2p": 25, "the rest": 4}}, "structure": {"cell": {"a": 16.734, "b": 3.69, "c": 11.876, "beta": 95.68}, "sites": [["C", "4e", 0.0232, 0.0231, 0.3904], ["C", "4e", 0.0512, 0.6502, 0.0873], ["C", "4e", 0.0751, 0.63, 0.9774], ["C", "4e", 0.1538, 0.732, 0.4582], ["C", "4e", 0.2617, 0.6492, 0.3564], ["C", "4e", 0.2845, 0.0219, 0.7595], ["C", "4e", 0.323, 0.7548, 0.9403], ["C", "4e", 0.3645, 0.093, 0.7481], ["C", "4e", 0.4029, 0.6741, 0.4274], ["C", "4e", 0.4247, 0.5031, 0.3307], ["H", "4e", 0.0427, 0.0427, 0.3063], ["H", "4e", 0.0922, 0.7356, 0.6547], ["H", "4e", 0.1888, 0.6159, 0.5324], ["H", "4e", 0.307, 0.606, 0.0132], ["H", "4e", 0.4489, 0.7579, 0.4928], ["H", "4e", 0.4866, 0.0558, 0.8185], ["N", "4e", 0.1818, 0.7562, 0.8614], ["F", "4e", 0.2288, 0.1273, 0.6768], ["F", "4e", 0.3828, 0.238, 0.1533]], "relaxed_in": "r²SCAN+rVV10", "starting_structure": "a measured one from the Crystallography Open Database"}, "ground_state": {"method": "r²SCAN+rVV10", "program": "our DFT code", "energy_above_hull_meV_per_atom": 343, "magnetic_order": "none"}, "run_times": {"this_property": ["Our DFT code, r²SCAN+rVV10 single point with density of states (76 atoms, 63 k-points, 300-point k-mesh for the density of states): 77 s on 16 vCPUs (AMD EPYC)."]}}